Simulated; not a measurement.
{"formula": "RbCuUSe4", "space_group": "P2_1/m", "property": "relaxed structure and formation energy", "method": {"name": "r²SCAN+rVV10", "program": "dft", "known_error": "On compounds of Pa to Cm in our tests, with or without rVV10, it missed over 50 measured formation enthalpies by 0.07 to 0.08 eV per atom and 147 volumes by 2.2% on average. Its competing phases and elements may have used any of our builds. Put on one zero, their energies agreed within 0.13 meV per atom in nine of ten, but about one magnetic run in fifty ended in another state."}, "notes": ["A learned potential took the relaxation's first steps, and DFT finished it. No distortion of lower symmetry was looked for, except any that an order of spins or orbitals brings, so the crystal may be unstable against one.", "The values with spin–orbit coupling rest on a further run, with no atom moved and the spins started along c. All the others leave it out. With Pa to Cm we haven't tested the coupling's effect on the formation energy against measurement, and it can differ much between functionals and between programs.", "The hull is built from a list of measured and predicted phases of these elements, in the same method. Most of those were relaxed by a learned potential and then loosely by DFT, which in a few left the potential's cell as it was.", "In our tests the cohesive energies of 22 transition metals missed by 0.4 eV per atom on average, and a compound carries its elements' errors in proportion.", "In our tests the cohesive energies of Th to Cm missed by up to 1 eV per atom.", "The states at the Fermi level are averaged over about 0.1 eV.", "A label such as Se1 counts that element's sites, in the structure's order.", "The formation energy is relative to bcc Rb, fcc Cu, α-U and trigonal Se.", "Our list of phases has no other structure of this formula, so none was compared.", "A partly filled 5f shell has several states in r²SCAN, and a calculation can end in one that is up to 0.1 eV per atom above the lowest, with another gap and another ranking of the magnetic orders.", "The moments on uranium are the spins alone, without the orbital moment, which opposes the spin and is usually as large or larger. The real moments on uranium, and their order, may be quite different, or they may vanish.", "Uranium has no stable isotope, so this crystal is radioactive.", "r²SCAN+rVV10 can give a metal moments that are too large, or that the real one lacks, and can choose the wrong order."], "caution": "Some of these results are doubtful; see the notes after them.", "values": {"formation_energy_eV_per_atom": -1.089, "energy_above_hull_meV_per_atom": 45, "cohesive_energy_eV_per_atom": 4.2, "band_gap_eV": 0.0, "states_at_fermi_level_per_eV_per_atom": 0.2, "unenhanced_sommerfeld_coefficient_mJ_per_K2_per_mol_of_atoms": 0.48, "density_g_per_cm3": 6.43, "volume_Å3_per_atom": 25.92, "magnetic_order": "ferromagnetic", "kind_of_order_is_decided_in_this_method": false, "net_moment_μB_per_formula_unit": 1.5, "formation_energy_with_spin_orbit_eV_per_atom": -1.099, "band_gap_with_spin_orbit_eV": 0.0, "states_at_fermi_level_with_spin_orbit_per_eV_per_atom": 0.21, "dimensions_of_bonding": 3, "is_polar": false, "nearest_neighbours_Å": {"Cu–Se": 2.35, "U–Se": 2.7, "Rb–Se": 3.3}, "neighbours": {"Rb": "8 Se at 3.30 to 3.58 Å", "Cu": "4 Se (1 at 2.35, 1 at 2.38 and 2 at 2.39 Å) and 1 U at 3.15 Å [CuSe₄, with angles of 78, 105, 116 and 123°]", "U": "8 Se at 2.70 to 3.03 Å and 1 Cu at 3.15 Å", "Se1": "1 Cu at 2.35 Å, 1 U at 2.70 Å and 3 Rb (2 at 3.30 and 1 at 3.41 Å)", "Se2": "1 Cu at 2.38 Å, 3 U (1 at 2.83 and 2 at 3.03 Å) and 1 Rb at 3.58 Å", "Se3": "1 Cu at 2.39 Å, 1 Se at 2.71 Å, 2 U at 2.97 and 3.03 Å and 2 Rb at 3.52 and 3.58 Å"}, "shortest_distances_of_other_pairs_Å": {"Rb–Cu": 3.84}, "lowest_mixture_of_other_formulas": [{"formula": "RbCuUSe3", "space_group": "Cmcm", "share_of_atoms": 0.857, "formation_energy_eV_per_atom": -1.324, "structure_is_from": "Alexandria"}, {"formula": "Se", "share_of_atoms": 0.143}], "energy_above_that_mixture_meV_per_atom": 45}, "structure": {"cell": {"a": 7.041, "b": 5.718, "c": 9.441, "beta": 107.29}, "sites": [["Rb", "2e", 0.2326, 0.25, 0.0497], ["Cu", "2e", 0.7441, 0.25, 0.6741], ["U", "2e", 0.2753, 0.25, 0.5598], ["Se", "2e", 0.543, 0.25, 0.8326], ["Se", "2e", 0.5747, 0.25, 0.4156], ["Se", "4f", 0.0164, 0.5126, 0.7023]], "relaxed_in": "r²SCAN+rVV10", "before_relaxation": {"source": "a calculated one from the Alexandria database", "space_group": "P2_1/m", "cell": {"a": 7.056, "b": 5.78, "c": 9.712, "beta": 106.5}, "sites": [["Rb", "2e", 0.2421, 0.25, 0.0508], ["Cu", "2e", 0.7372, 0.25, 0.6653], ["U", "2e", 0.2689, 0.25, 0.5544], ["Se", "2e", 0.5308, 0.25, 0.8198], ["Se", "2e", 0.572, 0.25, 0.4151], ["Se", "4f", 0.0145, 0.5104, 0.6951]]}}, "notes_on_the_results": {"notes": ["Through its 4 Se, Cu shares edges with 4 U. Through its 8 Se, U shares edges with 4 Cu and 4 U, and corners with 2 U. That count leaves out Rb.", "The magnetic order is undecided, since an order that lay near or below parallel spins in rougher runs has no final run on this structure.", "A distortion to a lower symmetry strains the crystal by up to 0.6% and shifts atoms by up to 0.03 Å, which is averaged out in the structure that is given. Before that averaging, U has 8 Se at 2.70 to 3.07 Å.", "Its electrons could fill whole bands, but these overlap the next by at least 0.90 eV. r²SCAN puts the filled 5f levels of uranium too high and the empty ones too low, which can close a gap, and then makes its magnetic order unreliable."]}, "run_times": {"relaxation_and_ground_state": ["The learned potential PET-OMat, first guess at the structure, which DFT may not use (14 atoms): 12 s on 4 vCPUs (AMD EPYC).", "r²SCAN+rVV10 single point (14 atoms, 24 k-points, spin-polarised): 96 s on 4 vCPUs (Intel Xeon).", "r²SCAN+rVV10 single point, 9 runs (spin-polarised): from 22 s (14 atoms, 150 k-points, light settings) to 2.8 min (28 atoms, 72 k-points, light settings) on 16 vCPUs, summing to 14 min.", "r²SCAN+rVV10 relaxation, 4 runs (spin-polarised): from 17 min (14 atoms, 120 k-points, 10 steps) to 58 min (28 atoms, 120 k-points, 7 steps) on 16 vCPUs (Intel Xeon), summing to 2.4 h.", "r²SCAN+rVV10 single point, 12 runs: from 5 s (14 atoms, 120 k-points, light settings) to 4.4 min (28 atoms, 72 k-points, spin-polarised, light settings) on 16 vCPUs, summing to 23 min.", "r²SCAN+rVV10 single point with band energies (14 atoms, 280 k-points, bands at 292 k-points, spin-polarised): 3.4 min on 16 vCPUs (Intel Xeon).", "r²SCAN+rVV10 single point with density of states (14 atoms, 60 k-points, 480-point k-mesh for the density of states, spin-polarised): 25 s on 16 vCPUs (AMD EPYC).", "r²SCAN+rVV10+SOC single point with density of states (14 atoms, 60 k-points, 480-point k-mesh for the density of states): 1.8 min on 16 vCPUs (AMD EPYC).", "Together these used 50 vCPU-hours."]}}